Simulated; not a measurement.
{"formula": "CsH", "space_group": "Fm-3m", "property": "relaxed structure and ground state", "method": {"name": "revPBE", "program": "dft", "in_general": "The crystal is relaxed with density functional theory in a plane-wave PAW code, using revPBE, a GGA functional, with spin. DFT starts from a learned potential's guess (PET-MAD or PET-OMat) where that lies near the starting structure, and from the starting structure too where the guess goes far. A few collinear magnetic orders are tried wherever a moment survives, and the relaxation keeps the starting symmetry unless such an order lowers it. All this is at 0 K, for perfectly ordered crystals, without zero-point energy, spin–orbit coupling, a Hubbard U or long-range dispersion forces."}, "structure": {"cell": {"a": 6.612}, "sites": [["Cs", "4a", 0, 0, 0], ["H", "4b", 0.5, 0.5, 0.5]], "relaxed_in": "revPBE", "starting_structure": "a measured one from the Crystallography Open Database", "before_relaxation": {"space_group": "Fm-3m", "cell": {"a": 6.376}, "sites": [["Cs", "4a", 0, 0, 0], ["H", "4b", 0.5, 0.5, 0.5]]}}, "values": {"volume_Å3_per_atom": 36.13, "density_g_per_cm3": 3.08, "formation_energy_eV_per_atom": -0.11, "band_gap_eV": 2.65, "least_direct_gap_eV": 2.65, "magnetic_order": "none"}, "measured": ["Measured at an unlisted temperature: a = 6.376 Å (Wyckoff, Crystal Structures, volume 1, 1963; COD 9008622). The relaxed volume is 11.5% larger."], "notes_on_the_results": {"notes": ["Relaxed CsH: space group Fm-3m, 2 atoms in the primitive cell, 36.13 Å³ per atom, 3.08 g/cm³", "Neighbours: Cs has 6 H at 3.31 Å [CsH₆ octahedron]. H has 6 Cs at 3.31 Å.", "Formation energy: −0.110 eV per atom, from bcc Cs (space group Im-3m) and H₂ molecules.", "Magnetism: no moments survive from a start with parallel spins.", "Band gap (revPBE): 2.65 eV, direct, at L."]}, "run_times": {"this_calculation": ["revPBE single point (2 atoms, 5×5×5 k-mesh, spin-polarised): 2 s on 4 vCPUs (AMD EPYC).", "revPBE relaxation, 3 runs (2 atoms): from 2 s (5×5×5 k-mesh, 5 steps) to 2 s (8×8×8 k-mesh, 2 steps) on 4 vCPUs (AMD EPYC), summing to 6 s.", "revPBE single point with band energies, 3 runs (2 atoms, 5×5×5 k-mesh): from 1 s (bands at 47 k-points) to 1 s (bands at 13 k-points) on 4 vCPUs (AMD EPYC), summing to 3 s.", "Together these used 44 vCPU-seconds."]}}